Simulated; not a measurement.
{"formula": "Ti2NiPtGa2", "space_group": "P-6m2", "property": "Bader charges", "method": {"name": "r²SCAN, with Bader's analysis of the density", "program": "our DFT code", "known_error": "In our tests on over 100 crystals, our DFT code's and VASP's mean charges of an element differed by 0.01 e in the median, and by about 0.3 e at most, in perchlorates, where our DFT code's match a calculation with all the electrons."}, "notes": ["Sites are numbered by element in the order of the structure's list, and are given only where an element's atoms differ by 0.05 e or more.", "A Bader charge is not an oxidation state: in a salt it's usually smaller, and in an alloy it also counts how the atoms share the space.", "Our own script averages the atoms' charges, and gives any maximum of the density on a bond between two like atoms of a non-metal or metalloid to those atoms.", "Electrons between the atoms, as in an electride, count as an atom's unless the density has a maximum there.", "The values leave out spin–orbit coupling."], "caution": "The crystal's structure or ground state is in some doubt; see the notes after the results.", "values": {"mean_charges_e": {"Ti": 1.32, "Ni": -0.8, "Pt": -1.69, "Ga": -0.08}, "charges_of_unlike_sites_e": {"Ga1": 0.12, "Ga2": -0.27}, "mean_basin_volumes_Å3": {"Ti": 10.4, "Ni": 15.5, "Pt": 22.1, "Ga": 14.3}}, "structure": {"cell": {"a": 4.278, "c": 5.507}, "sites": [["Ti", "2g", 0, 0, 0.24], ["Ni", "1c", "1/3", "2/3", 0], ["Pt", "1f", "2/3", "1/3", 0.5], ["Ga", "1d", "1/3", "2/3", 0.5], ["Ga", "1e", "2/3", "1/3", 0]], "relaxed_in": "r²SCAN", "starting_structure": "a calculated one from the Open Quantum Materials Database"}, "ground_state": {"method": "r²SCAN", "program": "our DFT code", "energy_above_hull_meV_per_atom": 45, "magnetic_order": "antiferromagnetic"}, "notes_on_the_results": {"notes": ["The remaining notes are on the crystal's structure and ground state.", "DFT often gives a metal weak moments that the real one lacks, so this one's may not be real."]}, "run_times": {"this_property": ["Our DFT code, r²SCAN single point with Bader charges (12 atoms, 540 k-points, spin-polarised): 56 s on 16 vCPUs (AMD EPYC)."]}}